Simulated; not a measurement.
{"formula": "Sr2CaRh3O8", "space_group": "R3m", "property": "a calculation that gave no result", "of": {"calculation": "a fit to the energies of spin orders", "settings": {"transition": "Néel"}}, "method": {"name": "a fit to the energies of spin orders, for the crystal as relaxed in r²SCAN", "program": "The DFT code for the ground state"}, "notes": ["The remaining notes are on the crystal's structure and ground state.", "r²SCAN can choose the wrong magnetic order, or give one to a crystal that really has none."], "caution": "The crystal's structure or ground state is in some doubt; see the notes after the results.", "structure": {"cell": {"a": 6.434, "c": 16.354}, "sites": [["Sr", "3a", 0, 0, 0], ["Sr", "3a", 0, 0, 0.3805], ["Ca", "3a", 0, 0, 0.6154], ["Rh", "9b", 0.1674, 0.8326, 0.8345], ["O", "3a", 0, 0, 0.2294], ["O", "3a", 0, 0, 0.7698], ["O", "9b", 0.1477, 0.8523, 0.1075], ["O", "9b", 0.1806, 0.8194, 0.5628]], "relaxed_in": "r²SCAN", "starting_structure": "a calculated one from the Alexandria database"}, "ground_state": {"method": "r²SCAN", "program": "dft", "energy_above_hull_meV_per_atom": 128, "magnetic_order": "antiferromagnetic"}, "notes_on_the_results": {"notes": ["The calculation in r²SCAN gave no ordering temperature. The couplings were to be fitted to the energies of collinear orders. 14 runs were made, in cells of up to 28 atoms, of which 7 are left out, for moments that changed their sizes or directions. The k-meshes have 49 to 98 points. That leaves too few to fix the couplings, so there are no values. Spins that turn over or change size with their order don't follow a Heisenberg model.", "The remaining notes are on the crystal's structure and ground state.", "In r²SCAN, a gap as narrow as this crystal's is often half the real one, or less."]}, "run_times": {"this_calculation": ["r²SCAN single point, 12 runs (28 atoms, spin-polarised): from 9 s (49 k-points) to 51 s (60 k-points) on 16 vCPUs, summing to 5.8 min.", "r²SCAN single point, 2 runs (14 atoms, 98 k-points, spin-polarised): 17 to 33 s each on 4 vCPUs (AMD EPYC).", "Together these used 96 vCPU-minutes."]}}